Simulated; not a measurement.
{"formula": "CsCdZnCl5", "space_group": "C2/c", "property": "Bader charges", "method": {"name": "r²SCAN+rVV10, with Bader's analysis of the density", "program": "our DFT code", "known_error": "In our tests on over 100 crystals, our DFT code's and VASP's mean charges of an element differed by 0.01 e in the median, and by about 0.3 e at most, in perchlorates, where our DFT code's match a calculation with all the electrons."}, "notes": ["Sites are numbered by element in the order of the structure's list, and are given only where an element's atoms differ by 0.05 e or more.", "A Bader charge is not an oxidation state: in a salt it's usually smaller, and in an alloy it also counts how the atoms share the space.", "Our own script averages the atoms' charges, and gives any maximum of the density on a bond between two like atoms of a non-metal or metalloid to those atoms.", "The remaining notes are on the crystal's structure and ground state.", "The gap of a halide in r²SCAN+rVV10 is typically 25 to 35% too narrow, by our tests."], "structure": {"cell": {"a": 8.949, "b": 12.071, "c": 9.259, "beta": 112.49}, "sites": [["Cs", "4e", 0, 0.3539, 0.25], ["Cd", "4a", 0, 0, 0], ["Zn", "4e", 0, 0.6929, 0.25], ["Cl", "4e", 0, 0.0753, 0.25], ["Cl", "8f", 0.1065, 0.2021, 0.6099], ["Cl", "8f", 0.1904, 0.4124, 0.9361]], "relaxed_in": "r²SCAN+rVV10", "starting_structure": "a calculated one from the Alexandria database"}, "values": {"mean_charges_e": {"Cs": 0.87, "Cd": 1.24, "Zn": 1.19, "Cl": -0.66}, "charges_of_unlike_sites_e": {"Cl1": -0.62, "Cl2": -0.66, "Cl3": -0.68}, "mean_basin_volumes_Å3": {"Cs": 36.9, "Cd": 16.4, "Zn": 12.6, "Cl": 32.4}}, "ground_state": {"method": "r²SCAN+rVV10", "program": "our DFT code", "energy_above_hull_meV_per_atom": 36, "magnetic_order": "none"}, "run_times": {"this_property": ["Our DFT code, r²SCAN+rVV10 single point with Bader charges (16 atoms, 84 k-points): 21 s on 16 vCPUs (Intel Xeon)."]}}